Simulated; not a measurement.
{"formula": "AgBiSeS", "space_group": "P6_3mc", "property": "phonon spectrum", "method": {"name": "harmonic phonons by finite displacements in r²SCAN+rVV10", "program": "Our DFT code for the forces and phonopy 4.13 for the interpolation, with our own scripts for the force constants and sums", "known_error": "In our tests of r²SCAN, 11 of 136 crystals with a measured structure had an imaginary mode, and in 7 crystals whose lowest mode was at 20i to 73i cm⁻¹, VASP's lay within 9 cm⁻¹ of it."}, "notes": ["The LO–TO splitting is from Born charges and ε∞ found by perturbation theory in our DFT code with r²SCAN.", "The zone's boundary is listed only where a wave doubles the cell.", "The dispersion's lines are in the reciprocal axes of the conventional cell, and run from Γ up to the wave that doubles the primitive cell. A point with * is interpolated, which is least sure for the lowest branches, and can make a real mode imaginary. At ζ = 0 the longitudinal modes have their shift for that direction. On a superlattice under 10 Å across, a low mode with * can be off by half or more, as one was in our test of HfVGe. Here the interpolation may well make the lowest modes too soft.", "A negative frequency is an imaginary one.", "The vibrations are calculated without spin–orbit coupling, which can shift them with such heavy atoms.", "The remaining notes are on the crystal's structure and ground state.", "r²SCAN+rVV10 puts Cu's and Ag's filled d levels too high, so such a compound's gap is typically 0.6 to 1.1 eV too narrow, and can close.", "With spin–orbit coupling a gap in r²SCAN+rVV10 is usually too narrow, so it needn't be nearer the real one than the gap without."], "caution": "Some of these results are doubtful; see the notes after them.", "values": {"has_imaginary_modes": null, "highest_frequency_cm-1": 301, "optical_frequencies_at_gamma_cm-1": [-4, -4, 55, 55, 60, 60, 70, 88, 88, 94, 102, 102, 116, 148, 160, 192, 192, 192, 192, 293, 301], "frequencies_at_zone_boundary_cm-1": {"A": [6, 6, 6, 6, 43, 43, 57, 57, 57, 57, 95, 95, 95, 95, 109, 109, 160, 160, 192, 192, 192, 192, 301, 301], "M": [32, 36, 39, 47, 51, 52, 54, 57, 66, 76, 103, 105, 117, 121, 133, 136, 145, 153, 182, 184, 206, 210, 278, 281], "L": [34, 34, 41, 41, 54, 54, 55, 55, 70, 70, 111, 111, 114, 114, 131, 131, 152, 152, 183, 183, 208, 208, 279, 279]}, "dispersion_cm-1": {"(ζ, 0, 0)": {"ζ = 0": [-4, -4, 0, 0, 0, 55, 60, 60, 60, 70, 88, 94, 102, 102, 116, 148, 152, 160, 192, 192, 193, 234, 293, 301], "ζ = 1/8*": [18, 22, 27, 32, 40, 52, 57, 63, 64, 70, 96, 99, 111, 113, 128, 145, 149, 153, 186, 188, 210, 231, 291, 295], "ζ = 1/4*": [33, 38, 42, 43, 44, 50, 57, 62, 72, 83, 100, 107, 118, 125, 137, 139, 149, 155, 175, 179, 215, 222, 286, 286], "ζ = 3/8*": [35, 38, 40, 44, 49, 54, 54, 61, 68, 85, 100, 113, 115, 125, 132, 135, 148, 155, 177, 180, 209, 213, 280, 282], "ζ = 1/2": [32, 36, 39, 47, 51, 52, 54, 57, 66, 76, 103, 105, 117, 121, 133, 136, 145, 153, 182, 184, 206, 210, 278, 281]}, "(ζ, ζ, 0)": {"ζ = 0": [-4, -4, 0, 0, 0, 55, 60, 60, 60, 70, 88, 94, 102, 102, 116, 148, 152, 160, 192, 192, 193, 234, 293, 301], "ζ = 1/6*": [36, 38, 45, 47, 48, 48, 57, 60, 75, 85, 100, 105, 126, 129, 136, 137, 152, 154, 173, 177, 212, 217, 283, 284], "ζ = 1/4*": [38, 45, 45, 48, 49, 55, 57, 58, 79, 84, 96, 106, 131, 132, 134, 138, 152, 152, 175, 178, 196, 200, 277, 280], "ζ = 1/3*": [39, 49, 49, 51, 51, 52, 52, 59, 86, 86, 91, 101, 130, 130, 145, 145, 150, 152, 179, 179, 185, 185, 275, 278], "ζ = 1/2": [32, 36, 39, 47, 51, 52, 54, 57, 66, 76, 103, 105, 117, 121, 133, 136, 145, 153, 182, 184, 206, 210, 278, 281]}, "(0, 0, ζ)": {"ζ = 0": [-4, -4, 0, 0, 0, 55, 55, 60, 60, 70, 88, 88, 94, 102, 102, 117, 160, 160, 192, 192, 193, 193, 301, 301], "ζ = 1/8": [-4, -4, 3, 3, 11, 55, 55, 60, 60, 67, 89, 89, 96, 102, 102, 117, 160, 160, 192, 192, 193, 193, 301, 301], "ζ = 1/4*": [2, 2, 5, 5, 22, 56, 56, 59, 59, 61, 90, 90, 100, 100, 100, 115, 160, 160, 192, 192, 193, 193, 301, 301], "ζ = 3/8*": [5, 5, 6, 6, 33, 52, 57, 57, 58, 58, 93, 93, 98, 98, 105, 113, 160, 160, 192, 192, 192, 192, 301, 301], "ζ = 1/2": [6, 6, 6, 6, 43, 43, 57, 57, 57, 57, 95, 95, 95, 95, 109, 109, 160, 160, 192, 192, 192, 192, 301, 301]}}, "density_of_states": {"bin_width_cm-1": 20, "percent_of_modes": [1, 7, 25, 7, 4, 9, 13, 9, 5, 5, 6, 1, 0, 3, 5, 0], "percent_imaginary": "<0.1"}, "mean_frequency_cm-1": null, "zero_point_energy_meV_per_atom": null, "vibrational_entropy_J_per_K_mol_atoms": null, "isochoric_heat_capacity_J_per_K_mol_atoms": null}, "structure": {"cell": {"a": 4.143, "c": 13.876}, "sites": [["Ag", "2a", 0, 0, 0], ["Bi", "2b", "1/3", "2/3", 0.2227], ["Se", "2b", "1/3", "2/3", 0.5909], ["S", "2a", 0, 0, 0.3233]], "relaxed_in": "r²SCAN+rVV10", "starting_structure": "a calculated one from the Alexandria database"}, "ground_state": {"method": "r²SCAN+rVV10", "program": "our DFT code", "energy_above_hull_meV_per_atom": 24, "magnetic_order": "none"}, "notes_on_the_results": {"notes": ["The force constants are from frozen waves at 4 distinct wavevectors, on a superlattice that is at least 8 Å across. One more wave was calculated, where the interpolation was imaginary.", "It isn't settled whether any mode is imaginary. The lowest calculated mode is 4i cm⁻¹ at Γ. That mode's stiffness is within the calculation's noise of zero. It has 58% of its kinetic energy on Bi and 28% on Ag, and moves the atoms mostly perpendicular to c.", "The optical frequencies at Γ are without the shift of the longitudinal modes, which takes none above the highest.", "The sums over the modes don't count as values, since they need every mode to be real, which is in doubt. With every imaginary mode taken as a real one of the same size, the sums over the zone give a mean frequency of 120 cm⁻¹, a zero-point energy of 22.4 meV per atom, and at 298 K an entropy of 43.9 and a heat capacity of 24.0 J/(K·mol of atoms). The lowest gap in the spectrum runs from 160 to 173 cm⁻¹."]}, "run_times": {"this_property": ["Our DFT code, r²SCAN+rVV10 single point, 2 runs (8 atoms): 16 s (256 k-points) and 26 s (8×8×8 k-mesh) on 4 vCPUs (AMD EPYC).", "Our DFT code, r²SCAN+rVV10 single point, 32 runs: from 15 s (16 atoms, 128 k-points) to 7.9 min (64 atoms, 64 k-points) on 16 vCPUs (AMD EPYC), summing to 37 min.", "Our DFT code, r²SCAN DFPT permittivity and Born charges with their ground state (8 atoms, 192 k-points, 676-point k-mesh for the density and further k-points of its own for the field's response): 82 s on 16 vCPUs (AMD EPYC).", "phonopy, phonon spectrum and thermal properties from given force constants (8 atoms): 2 s on 4 vCPUs (Intel Xeon).", "phonopy, phonon density of states from given force constants (8 atoms): 2 s on 4 vCPUs (Intel Xeon).", "phonopy, phonon dispersion from given force constants (8 atoms): 2 s on 4 vCPUs (Intel Xeon).", "Together these used 10 vCPU-hours."]}}